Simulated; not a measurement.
{"formula": "V2O5", "space_group": "Fdd2", "property": "orbital make-up of the electronic states", "method": {"name": "r²SCAN, with Löwdin's projections of the states", "program": "our DFT code", "known_error": "In our tests on 61 crystals, our DFT code and VASP agreed within 0.05 eV on a centre and 1 point on a share nine times in ten, but another choice of orbitals often changes a share by 10 to 60% of itself, and typically moves a centre by 0.1 eV, or by 0.3 for an early metal's d and 0.7 for a metal's p."}, "notes": ["Our DFT code projects the states on free atoms' orbitals, made orthogonal by Löwdin's method, and our own script averages over energy, so counts and shares are approximate.", "A shell's centre is the mean energy of the middle 80% of its filled states, over all its element's atoms, and its marks are the means around their 10% and 90% points. Its count includes its share of the bonds, so a formally empty shell has one too.", "What a shell has below the lowest energy that is counted, as in the 2s bands of N, O and F, is left out, so its count can be short.", "Energies are from the valence-band top, and states are counted down to −12 eV. A shell may have gaps between its marks, so its centre is a mean and needn't be a level. Weight in a distant band can pull a mark far out, and the centre too.", "The shares of the highest filled and the lowest empty state are means over any states that are degenerate with them. Those within 0.3 eV can differ, since a flatter band nearby can outweigh that state.", "The rest of the states lies in shells that aren't named, such as most elements' outer s, or in no orbital, as between the atoms. Most metals' empty p shells aren't projected on, so their neighbours' counts and shares take in part of that weight.", "The remaining notes are on the crystal's structure and ground state.", "In our tests on thirteen oxides of pentavalent V, the gap in r²SCAN was from 13% narrower than the measured one to 30% wider, and more often wider."], "caution": "The crystal's structure or ground state is in some doubt; see the notes after the results.", "structure": {"cell": {"a": 10.146, "b": 19.975, "c": 5.525}, "sites": [["V", "16b", 0.0423, 0.0802, 0], ["O", "8a", 0, 0, 0.1127], ["O", "16b", 0.1018, 0.372, 0.4539], ["O", "16b", 0.1345, 0.3213, 0.0006]], "relaxed_in": "r²SCAN", "starting_structure": "a calculated one from the Alexandria database"}, "values": {"filled_shells": {"V 3d": {"electrons_per_atom": 2.9, "centre_eV": -2.62, "lower_mark_eV": -3.8, "upper_mark_eV": -1.0}, "O 2p": {"electrons_per_atom": 4.7, "centre_eV": -1.69, "lower_mark_eV": -3.6, "upper_mark_eV": -0.3}}, "shares_within_0.3_eV_of_the_valence_band_top_percent": {"O 2p": 95, "V 3d": 3, "the rest": 2}, "shares_within_0.3_eV_of_the_conduction_band_bottom_percent": {"V 3d": 81, "O 2p": 16, "the rest": 3}, "shares_of_the_highest_filled_state_percent": {"O 2p": 95, "V 3d": 4, "the rest": 1}, "shares_of_the_lowest_empty_state_percent": {"V 3d": 83, "O 2p": 15, "the rest": 2}}, "ground_state": {"method": "r²SCAN", "program": "our DFT code", "energy_above_hull_meV_per_atom": 52, "magnetic_order": "none"}, "notes_on_the_results": {"notes": ["The remaining notes are on the crystal's structure and ground state.", "The crystal lies 52 meV per atom above another structure of this formula, one from our own calculations in space group P4/n.", "Another structure of this formula, a measured one (COD 2020756) in space group Pmmn, lies 40 meV per atom below the crystal."]}, "run_times": {"this_property": ["Our DFT code, r²SCAN single point with density of states (14 atoms, 6×6×6 k-mesh, 12×12×12 k-mesh for the density of states): 50 s on 16 vCPUs (AMD EPYC)."]}}